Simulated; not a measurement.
{"formula": "Mg3Si4O10(OH)2", "space_group": "P-1", "property": "relaxed structure and formation energy", "method": {"name": "r²SCAN+rVV10", "program": "dft", "known_error": "On layered crystals in our tests, it missed measured formation enthalpies by 0.08 eV per atom and volumes by 1.9% on average. Its competing phases and elements may have used any of our builds. Put on one zero, their energies agreed within 0.13 meV per atom in nine of ten, but about one magnetic run in fifty ended in another state."}, "notes": ["A learned potential took the relaxation's first steps, and DFT finished it. No distortion of lower symmetry was looked for, except any that an order of spins or orbitals brings, so the crystal may be unstable against one.", "The hull is built from a list of measured and predicted phases of these elements, in the same method. Most of those were relaxed by a learned potential and then loosely by DFT, which in a few left the potential's cell as it was.", "A label such as Mg1 counts that element's sites, in the structure's order.", "Our list of phases has no other structure of this formula, so none was compared.", "The gap in r²SCAN+rVV10 is typically 20 to 30% too narrow, by our tests."], "values": {"formation_energy_eV_per_atom": -2.84, "energy_above_hull_meV_per_atom": 0, "cohesive_energy_eV_per_atom": 5.87, "band_gap_eV": 6.07, "gap_is_direct": true, "least_direct_gap_eV": 6.07, "density_g_per_cm3": 2.84, "volume_Å3_per_atom": 10.56, "magnetic_order": "none", "dimensions_of_bonding": 2, "is_polar": false, "nearest_neighbours_Å": {"H–O": 0.96, "Si–O": 1.62, "Mg–O": 2.05}, "neighbours": {"Mg1 and Mg2": "6 O at 2.05 to 2.07 Å [MgO₆ octahedron, angles 84 to 95°]", "H": "1 O at 0.96 Å, facing 1 O at 2.75 Å (O–H···O 117°, beyond van der Waals contact)", "Si1 and Si2": "4 O at 1.62 to 1.63 Å [SiO₄ tetrahedron]", "O1": "1 H at 0.96 Å and 3 Mg at 2.05 Å", "O2, O5 and O6": "2 Si at 1.63 Å (138 to 140° apart)", "O3 and O4": "1 Si at 1.62 Å and 3 Mg at 2.07 Å"}, "shortest_distances_of_other_pairs_Å": {"Si–Si": 3.04, "Mg–Mg": 3.04, "Mg–Si": 3.23}, "lowest_mixture_of_other_formulas": [{"formula": "Mg3Si2O5(OH)4", "space_group": "P6_3cm", "share_of_atoms": 0.429, "formation_energy_eV_per_atom": -2.463, "structure_is_from": "the Materials Project"}, {"formula": "MgSiO3", "space_group": "P2_1/c", "share_of_atoms": 0.357, "formation_energy_eV_per_atom": -3.118, "structure_is_from": "the Materials Project"}, {"formula": "SiO2", "space_group": "P3_221", "share_of_atoms": 0.214, "formation_energy_eV_per_atom": -3.055, "structure_is_from": "the Materials Project"}], "energy_above_that_mixture_meV_per_atom": -16}, "measured": ["Measured at an unlisted temperature: a = 5.290 Å, b = 5.291 Å, c = 9.460 Å, α = 85.27°, β = 81.32° and γ = 60.10° (Zeitschrift für Kristallographie 156, 177, 1981; COD 9008297). The relaxed volume is 2.3% smaller. In the measured cell, the relaxed fractional coordinates put every atom within 0.17 Å of its measured place.", "The measured standard entropy is 12.42 J/(K·mol of atoms), at 298 K (assessed by Robie and Hemingway, U.S. Geological Survey Bulletin 2131, 1995).", "Measured: density 2.75 g/cm³ (talc, filler, printed as specific gravity).", "Measured: density 2.82 g/cm³ (talc, specific gravity).", "Measured: density 2.8 g/cm³ (talc, specific gravity).", "Measured: formation enthalpy -1415 kcal/mol (298 K).", "Measured: formation enthalpy -5915.9 kJ/mol (298 K).", "Measured: formation enthalpy -5915.9 kJ/mol, or -2.9197 eV/atom (298 K).", "Measured: volume 10.12 Å³/atom (diffraction).", "Measured: volume 10.80 Å³/atom (diffraction)."], "structure": {"cell": {"a": 5.274, "b": 5.273, "c": 9.343, "alpha": 84.03, "beta": 79.78, "gamma": 60.15}, "sites": [["Mg", "1a", 0, 0, 0], ["Mg", "2i", 0.3334, 0.3334, 0.9998], ["H", "2i", 0.0649, 0.3403, 0.7808], ["Si", "2i", 0.2464, 0.9888, 0.2952], ["Si", "2i", 0.4206, 0.6781, 0.7048], ["O", "2i", 0.0335, 0.3379, 0.8854], ["O", "2i", 0.1044, 0.8795, 0.6466], ["O", "2i", 0.2987, 0.9958, 0.1188], ["O", "2i", 0.3689, 0.6717, 0.8812], ["O", "2i", 0.3633, 0.1849, 0.3555], ["O", "2i", 0.4282, 0.6532, 0.3535]], "relaxed_in": "r²SCAN+rVV10", "before_relaxation": {"source": "a measured one from the Crystallography Open Database", "space_group": "P-1", "cell": {"a": 5.29, "b": 5.291, "c": 9.46, "alpha": 85.27, "beta": 81.32, "gamma": 60.1}, "sites": [["Mg", "1a", 0, 0, 0], ["Mg", "2i", 0.3332, 0.3334, 0.9999], ["H", "2i", 0.05, 0.338, 0.797], ["Si", "2i", 0.2573, 0.9948, 0.2909], ["Si", "2i", 0.41, 0.6717, 0.7089], ["O", "2i", 0.0296, 0.3348, 0.8874], ["O", "2i", 0.0912, 0.8574, 0.6519], ["O", "2i", 0.3032, 0.9976, 0.1176], ["O", "2i", 0.3647, 0.6688, 0.8824], ["O", "2i", 0.3907, 0.1782, 0.3494], ["O", "2i", 0.427, 0.6602, 0.3484]]}}, "notes_on_the_results": {"notes": ["Through its 6 O, each Mg shares edges with 6 Mg, and corners with 4 Si. Through its 4 O, each Si shares corners with 3 Mg and 3 Si (Si–O–Si 138 to 140°).", "The strongest bonds, judged by their lengths, form layers, and the shortest contact between those is O–O at 2.97 Å.", "The formation energy is relative to hcp Mg, H₂ molecules, diamond Si and O₂ molecules.", "No moments survive from a start with parallel spins.", "The band gap is direct, at Γ."]}, "run_times": {"relaxation_and_ground_state": ["The learned potential PET-MAD, first guess at the structure, which DFT may not use (21 atoms): 20 s on 4 vCPUs (AMD EPYC).", "r²SCAN+rVV10 single point (21 atoms, 60 k-points, spin-polarised): 9 s on 16 vCPUs (AMD EPYC).", "r²SCAN+rVV10 relaxation, 2 runs (21 atoms): 13 s (60 k-points, 8 steps) and 15 s (196 k-points, 2 steps) on 16 vCPUs (AMD EPYC).", "r²SCAN+rVV10 single point with band energies, 2 runs (21 atoms, 60 k-points): 6 s (bands at 14 k-points) and 14 s (bands at 169 k-points) on 16 vCPUs (AMD EPYC).", "Together these used 17 vCPU-minutes."]}}